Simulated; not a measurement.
{"formula": "Sr2La3PaN6", "space_group": "C2/m", "property": "band gap", "method": {"name": "HSE06, without phonons or spin–orbit coupling, but for the values that name the coupling", "program": "dft", "known_error": "In our three tests on gaps that end in an empty f level, HSE06 without spin–orbit coupling lay 0 to 1.1 eV above the measured optical gap."}, "notes": ["The change that spin–orbit coupling makes to the gap is from HSE06 made self-consistent with it.", "Coordinates of k are in the reciprocal axes of the conventional cell.", "The remaining notes are on the crystal's structure and ground state.", "Few compounds of Pa have been made, so a missing competing phase is likelier than usual."], "values": {"band_gap_eV": 1.65, "gap_type": "direct", "valence_top_at": "zone-boundary point k = (0.5, 0.5, −0.5)", "conduction_bottom_at": "zone-boundary point k = (0.5, 0.5, −0.5)", "least_direct_gap_eV": 1.65, "band_gap_with_spin_orbit_eV": 1.44, "least_direct_gap_with_spin_orbit_eV": 1.44}, "structure": {"cell": {"a": 6.443, "b": 11.178, "c": 6.384, "beta": 109.58}, "sites": [["Sr", "4g", 0, 0.167, 0], ["La", "2c", 0, 0, 0.5], ["La", "4h", 0, 0.3379, 0.5], ["Pa", "2b", 0, 0.5, 0], ["N", "4i", 0.2902, 0, 0.2494], ["N", "8j", 0.2229, 0.3573, 0.2424]], "relaxed_in": "r²SCAN", "starting_structure": "a calculated one from the Alexandria database"}, "ground_state": {"method": "r²SCAN", "program": "dft", "energy_above_hull_meV_per_atom": 13, "band_gap_eV": 0.99, "band_gap_with_spin_orbit_eV": 0.82, "magnetic_order": "none"}, "notes_on_the_results": {"notes": ["The valence bands are as high at the zone-boundary point k = (0, 1, 0), to within 0.01 eV."]}, "run_times": {"this_property": ["HSE06 single point with band energies, 2 runs (12 atoms): 45 s (3×3×3 k-mesh, bands at 2 k-points) and 2.8 min (80 k-points, bands at 3 k-points) on 16 vCPUs (Intel Xeon).", "HSE06+SOC single point with band energies (12 atoms, 3×3×3 k-mesh, bands at 2 k-points): 7.6 min on 16 vCPUs (Intel Xeon).", "Together these used 3.0 vCPU-hours."]}}